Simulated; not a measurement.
{"formula": "LaAu3Ga2", "space_group": "C2/m", "property": "Mössbauer parameters", "of": {"nucleus": "197Au"}, "method": {"name": "r²SCAN", "program": "dft", "known_error": "Those of linear gold(I) were 11 to 38% too small, and those of square-planar gold(III) up to 1.9 mm/s off, most of all where the measured one is near zero."}, "notes": ["Spin–orbit coupling is left out, which can move the gradients at and beside Au. In our tests it moved some heavy elements' by next to nothing, and Bi's in Bi₂Se₃ by over half.", "Where the asymmetry is near 1, the signs and Vzz's axis say little.", "The line was fitted to shifts from −1.47 to +2.45 mm/s, so one outside that range may be further off."], "values": {"sites": {"Au1": {"isomer_shift_mm_per_s": null, "quadrupole_splitting_mm_per_s": 1.2, "Vzz_1e21_V_per_m2": 9.98, "asymmetry": 0.91, "Vzz_axis": "along b"}, "Au2": {"isomer_shift_mm_per_s": null, "quadrupole_splitting_mm_per_s": 1.45, "Vzz_1e21_V_per_m2": 13.6, "asymmetry": 0.08, "Vzz_axis": "at 80° to its shortest bond (to Ga)"}, "Au3": {"isomer_shift_mm_per_s": null, "quadrupole_splitting_mm_per_s": -1.49, "Vzz_1e21_V_per_m2": -13.8, "asymmetry": 0.3, "Vzz_axis": "along a"}, "Au4": {"isomer_shift_mm_per_s": null, "quadrupole_splitting_mm_per_s": -2.06, "Vzz_1e21_V_per_m2": -18.4, "asymmetry": 0.59, "Vzz_axis": "towards a neighbouring Au"}, "Au5": {"isomer_shift_mm_per_s": null, "quadrupole_splitting_mm_per_s": -1.59, "Vzz_1e21_V_per_m2": -14.6, "asymmetry": 0.38, "Vzz_axis": "at 31° to its shortest bond (to Ga)"}}}, "structure": {"cell": {"a": 17.059, "b": 4.347, "c": 10.42, "beta": 107.86}, "sites": [["La", "2a", 0, 0, 0], ["La", "4i", 0.1532, 0, 0.6986], ["Au", "2d", 0, 0.5, 0.5], ["Au", "4i", 0.0476, 0, 0.3465], ["Au", "4i", 0.2204, 0, 0.3682], ["Au", "4i", 0.3404, 0, 0.054], ["Au", "4i", 0.3751, 0, 0.8122], ["Ga", "4i", 0.2045, 0, 0.108], ["Ga", "4i", 0.3571, 0, 0.5505], ["Ga", "4i", 0.4786, 0, 0.2343]], "relaxed_in": "r²SCAN", "starting_structure": "a calculated one from the Alexandria database"}, "ground_state": {"method": "r²SCAN", "program": "dft", "energy_above_hull_meV_per_atom": 12, "magnetic_order": "none"}, "notes_on_the_results": {"notes": ["The parameters are for atoms at rest. Velocities are for the γ ray of 77.3 keV. The splitting has the sign of eQVzz, for the ground level's tabulated quadrupole moment Q of +547 mb (Stone, IAEA, INDC(NDS)-0833, 2021). A site's number counts its element's sites in the structure's order.", "At Au1 the isomer shift comes out as +2.26 mm/s.", "At Au2 the isomer shift comes out as +2.90 mm/s.", "At Au3 the isomer shift comes out as +3.31 mm/s.", "At Au4 the isomer shift comes out as +3.87 mm/s.", "At Au5 the isomer shift comes out as +3.02 mm/s.", "By Löwdin's projections in the DFT code, Au3's d orbitals hold 9.61 electrons, and dxy + dx²−y² − (dxz + dyz)/2 − dz² is +0.02, with z along the axis of Vzz; Au4's d orbitals hold 9.57 electrons, and dxy + dx²−y² − (dxz + dyz)/2 − dz² is +0.02, with z along the axis of Vzz; Au5's d orbitals hold 9.61 electrons, and dxy + dx²−y² − (dxz + dyz)/2 − dz² is +0.03, with z along the axis of Vzz. These counts move charge from anions to cations, so they compare only between sites with like neighbours, and to about 0.03 electron. A positive imbalance makes Vzz more positive, but uneven p orbitals, which aren't counted, often outweigh it.", "The isomer shift is against a source in Pt, from the density at the nucleus by a straight line that is fitted to the measured shifts of 12 sites. It misses those by nearly a fifth of their range, so the shift isn't given as a value."]}, "run_times": {"this_property": ["r²SCAN single point with electric field gradients (18 atoms, 480 k-points): 47 s on 16 vCPUs (AMD EPYC).", "r²SCAN single point with electric field gradients on a coarser k-mesh as a check (18 atoms, 288 k-points): 5.2 min on 4 vCPUs (Intel Xeon).", "r²SCAN single point (18 atoms, 288 k-points): 79 s on 16 vCPUs (Intel Xeon).", "Together these used 55 vCPU-minutes."]}}